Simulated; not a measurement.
{"fragment": "RhCl(CO)", "formula": "RhCOCl", "covered_by": "I*, 4 in the cell, or 4.0 a nm²", "face": "Rh(111)", "about": "Part of a network of reactions for the thermal atomic layer deposition of Rh on itself. The slab was cut from the crystal at rev-vdW-DF2's lattice (a = 3.811 Å), and is 6.6 Å thick, with its lowest 50% of atoms held. In rev-vdW-DF2's tests of this slab with Cl, CO and an adatom, a finer k-mesh than the energies' moved an energy of adsorption by up to 0.01 eV (0.6%), a wider cell (where the site was the same) by 0.04 eV (2.1%), and more held layers by 0.06 eV (3.0%), where the percentages are of those energies' mean size. The clean slab has no moment in rev-vdW-DF2, but r²SCAN+rVV10 has a magnetic state that is 3 meV an atom lower, which isn't used.", "method": "Plane-wave PAW DFT in our DFT code. rev-vdW-DF2 made the structures and vibrations, from starts that learned potentials proposed, and r²SCAN+rVV10, optB88-vdW and RPBE are single points on those structures. optB88-vdW is close kin to rev-vdW-DF2, so their agreement shows little. RPBE has no dispersion, so it binds large fragments too weakly, to the slab and to each other. A star marks what is adsorbed. Energies are electronic, with no zero-point energy unless they say so. PET-MAD ran with D3 dispersion. The slab is Rh64, with its lowest 32 atoms held, in a cell of 1.01 nm² by 22.5 Å, with a dipole correction. Its k-mesh is 2×2 shifted for structures and 3×3 shifted for energies, which are extrapolated from a Gaussian smearing of 0.2 eV. Each energy had a search for lower electronic states. rev-vdW-DF2's also tested for a magnet, and the other methods have spin only where it found one. In a bond or a structure the slab's atoms are marked (s) and the layer's (l), and z is from the slab's highest atom under the layer alone. Atoms count as bonded within 1.22 times the sum of their covalent radii plus 0.1 Å, and hollows of different stacking aren't told apart. Wavenumbers are with the slab held still, so by the reduced mass the stretch of a bond to one of its atoms is too low, by up to about half where that atom is much the lighter. The layer is held still too, so the stretch of a heavy atom's bond to one of its light atoms can be several times too low. The layer's copies are spectators, and whatever the equation names is added to them. Every structure has that same count, which stay whole on the slab but are arranged anew, and its energy is taken against the layer alone, as its own search arranged it, which needn't be the lowest way. What is added can squeeze the spectators into the rest of a small cell, which can cost more than on a wide face at this coverage. Only a metal atom that is added, bare or in a complex, may bond to spectators, and not if one of its ligands is their like. Any other bond to one counts as another species, and so as another step. Whether such a layer would form, or last at a process's temperature, isn't tested here.", "the_layer_alone_in_rev-vdW-DF2": {"copies_by_their_bonds": {"I to 3 Rh": 4}}, "known_errors": ["Against 9 binding energies of H, O and small molecules on Ru, Rh and Ir, derived from measurements, the mean absolute error was 0.33 eV (29% of the mean size) in rev-vdW-DF2, 0.49 (43%) in r²SCAN+rVV10, 0.33 (29%) in optB88-vdW and 0.29 (25%) in RPBE. In rev-vdW-DF2, all of them were too strong. RPBE's error is mostly that of NH₃ and two alkanes, which it binds too weakly or not at all. In rev-vdW-DF2, 7 differences between them of over 0.2 eV (0.61 on average) were 25% off, and 100% had the right sign. So rev-vdW-DF2 missed our pass mark (0.2 eV and 25%, with differences under 50% off and 85% right in sign). Trends between faces are barely tested. No measured case had a halogen, a precursor or a large ligand, or was on Mo or a compound.", "In all 26 whole reactions that were checked against tabulated enthalpies (of metal halides, carbonyls and RuO₄), all four methods put the way from the gaseous precursor to the film too far uphill, by a mean 1.6 to 1.9 eV a molecule (47% to 57% of the mean size). Their spread doesn't show this error, and how it's shared among the steps is unknown.", "That check is of clean faces. Among spectators only two values were checked, water's binding among O on Ru and CO's barrier to burning among O on Rh (with 0.44 of a layer, against the measured 0.5), and the mean absolute error was 0.18 eV (20% of the mean size) in rev-vdW-DF2, 0.33 (37%) in r²SCAN+rVV10, 0.18 (21%) in optB88-vdW and 0.27 (30%) in RPBE. These are too few for a pass.", "A lower arrangement may exist. A fragment that is no step's reactant has seldom had such a start.", "Of 161 random states and tops on covered faces, a search twice as long from another seed found one lower by over 0.1 eV for 29 (18%), by 1.12 eV at most, and only a higher one for 25. It found one for 1 of the 2 that had none.", "In 14 random cases with no spin in the narrower cells, VASP's r²SCAN+rVV10 gave the saddles' heights over their two ends within 0.008 eV of this program's on average (1.0% of their mean size), and 0.04 eV at worst."], "search": "The learned potential PET-MAD relaxed 56 starts, and then 32 changes to the lowest. Another learned potential relaxed the lowest again. DFT relaxed 5 of the proposed structures.", "reaction": "Rh(solid) + CH4(g) + H2O(g) + HCl(g) → RhCl(CO)* + 3.5 H2(g)", "its_energy_eV": {"covered": {"rev-vdW-DF2": 0.7, "r²SCAN+rVV10": 0.71, "optB88-vdW": 0.5, "RPBE": 1.83, "range": "1.33 eV, 142% of their mean size (0.21 eV without RPBE)", "signs": "agree"}, "clean": {"rev-vdW-DF2": 0.42, "r²SCAN+rVV10": 0.37, "optB88-vdW": 0.25, "RPBE": 1.13}}, "rise_from_the_clean_face_eV": {"rev-vdW-DF2": 0.28, "r²SCAN+rVV10": 0.34, "optB88-vdW": 0.25, "RPBE": 0.7, "range": "0.45 eV, 115% of their mean size (0.09 eV without RPBE)", "signs": "agree"}, "in_rev-vdW-DF2": {"bonded": "Rh to 3 Rh; C to 1 Rh; Cl to 1 Rh; Rh to a spectator's I", "bonded_on_the_clean_face": "Rh to 3 Rh; C to 1 Rh; Cl to 1 Rh", "bonds_to_the_slab_Å": {"Rh1–Rh(s)": [2.5, 2.63, 2.66], "C2–Rh(s)": [2.0], "Cl4–Rh(s)": [2.44]}, "own_bonds_Å": {"Rh1–C2": 1.95, "C2–O3": 1.19, "Rh1–Cl4": 2.39}, "bader_charge_e": -0.51, "bader_charges_e": {"Rh1": 0.27, "C2": 0.8, "O3": -1.11, "Cl4": -0.46}, "work_function_eV": {"the_layer_alone": 4.45, "with_it": 4.83}, "wavenumbers_cm-1": "70 83 96 115 169 176 217 257 390 430 479 1773", "to_the_nearest_spectators_Å": ["Rh1–I(l) 2.86", "O3–I(l) 3.44", "Cl4–I(l) 3.58"], "structure_Å": "Rh1 0.00 0.00 2.06; C2 -1.86 0.59 2.16; O3 -2.60 0.74 3.07; Cl4 2.05 -1.17 2.46; Rh(s) -0.37 -1.60 0.00; Rh(s) -1.73 0.74 0.17; Rh(s) 0.99 0.73 -0.12; Rh(s) 2.32 -1.57 0.07; I(l) 0.92 2.69 2.32; I(l) -5.82 1.54 2.17; I(l) 2.32 -4.72 2.14"}, "run_times": ["a search for a fragment's layers with the learned potential PET-MAD (74 atoms): 710 s on 16 vCPUs (AMD EPYC).", "anneals by molecular dynamics, and relaxations with a learned potential, and not DFT (68 atoms): 116 s on one shared H100.", "relaxations with a learned potential, and not DFT, 2 runs (68 to 72 atoms): 1 to 2 s each on one shared H100.", "rev-vdW-DF2 relaxation of a slab in our DFT code, 10 runs (68 to 72 atoms): 39 to 270 s each on 16 vCPUs (AMD EPYC, Intel Xeon).", "rev-vdW-DF2 single point on a slab in our DFT code, with a search for lower electronic states, 3 runs (68 to 72 atoms): 21 to 1,443 s each on 16 vCPUs (AMD EPYC, Intel Xeon).", "a search for a fragment's poses with the learned potential PET-MAD (68 atoms): 409 s on 16 vCPUs (AMD EPYC).", "a search for a fragment's poses among spectators with the learned potential PET-MAD (72 atoms): 213 s on 16 vCPUs (AMD EPYC).", "r²SCAN+rVV10 single point on a slab in our DFT code, with a search for lower electronic states, 2 runs (68 to 72 atoms): 128 to 144 s each on 16 vCPUs (AMD EPYC).", "optB88-vdW single point on a slab in our DFT code, with a search for lower electronic states, 2 runs (68 to 72 atoms): 70 to 225 s each on 16 vCPUs (AMD EPYC, Intel Xeon).", "RPBE single point on a slab in our DFT code, with a search for lower electronic states, 2 runs (68 to 72 atoms): 33 to 59 s each on 16 vCPUs (AMD EPYC).", "rev-vdW-DF2 force constants of an adsorbate by finite differences in our DFT code (72 atoms): 673 s on 16 vCPUs (Intel Xeon)."]}